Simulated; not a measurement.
{"formula": "YMg4Pd5", "space_group": "P4/mmm", "property": "Bader charges", "method": {"name": "r²SCAN, with Bader's analysis of the density", "program": "our DFT code", "known_error": "In our tests on over 100 crystals, our DFT code's and VASP's mean charges of an element differed by 0.01 e in the median, and by about 0.3 e at most, in perchlorates, where our DFT code's match a calculation with all the electrons."}, "notes": ["A Bader charge is not an oxidation state: in a salt it's usually smaller, and in an alloy it also counts how the atoms share the space.", "Our own script averages the atoms' charges, and gives any maximum of the density on a bond between two like atoms of a non-metal or metalloid to those atoms.", "Electrons between the atoms, as in an electride, count as an atom's unless the density has a maximum there."], "structure": {"cell": {"a": 3.225, "c": 16.216}, "sites": [["Y", "1a", 0, 0, 0], ["Mg", "2g", 0, 0, 0.2144], ["Mg", "2g", 0, 0, 0.4049], ["Pd", "1d", 0.5, 0.5, 0.5], ["Pd", "2h", 0.5, 0.5, 0.119], ["Pd", "2h", 0.5, 0.5, 0.3101]], "relaxed_in": "r²SCAN", "starting_structure": "a calculated one from the Alexandria database"}, "values": {"mean_charges_e": {"Y": 1.59, "Mg": 1.58, "Pd": -1.58}, "mean_basin_volumes_Å3": {"Y": 14.8, "Mg": 5.7, "Pd": 26.2}}, "ground_state": {"method": "r²SCAN", "program": "our DFT code", "energy_above_hull_meV_per_atom": 31, "magnetic_order": "none"}, "run_times": {"this_property": ["Our DFT code, r²SCAN single point with Bader charges (10 atoms, 484 k-points): 20 s on 4 vCPUs (AMD EPYC)."]}}